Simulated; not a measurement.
{"material": "amorphous Sc₀.₇Si₀.₃O₁.₆₅ on 4H-SiC", "family": "amorphous insulators on GaN and silicon carbide", "design": {"channel": "4H-SiC", "host": "Sc", "guest": "Si", "share": 0.3, "nitrogen": 0}, "what": "band alignment of amorphous Sc₀.₇Si₀.₃O₁.₆₅ on 4H-SiC(0001)", "method": "The line-up is the mean of 10 stacks in r²SCAN, and the insulator's edges are the median of 6 vibrating cells in dielectric-dependent PBE0. All were quenched with the learned potential PET-MAD. The channel's edges are HSE06's, with spin–orbit coupling. The code is our DFT code, but for the channel's lattice and spin–orbit shift and the permittivity, which are VASP's. The interfaces are abrupt, with no interlayer. A stack has a gap if r²SCAN gives it over 0.3 eV at its one k-point. The others are averaged in, and the barriers are unsound if they are the majority. VASP is version 6.6.1, in our patched build r9 for the channel, and our patched build r10 for the permittivity. Stacks and cells of the glass are tested by their structures, with limits of our own, and those that fail are left out of the means. A stack fails if no chain of bonds leads through its insulator, if it holds a molecule of N₂, or if it partly crystallised. A cell of the glass fails for either of the last two reasons, and also counts as partly crystallised if neighbouring cations' bond-order vectors q₆ overlap by over 0.5 on average. One with a bond between two anions is also run in r²SCAN on 2×2×2 k-points, and fails unless it has a gap of at least 0.5 eV there. Any that fail several tests are counted under only one. The method's own check against measurements was made without these tests. In 3 of the 6 cells of the glass that count, the conduction edge passes over a different number of empty levels in the snapshot than at rest, so its shift with the vibrations is partly a change of level. PET-MAD gives forces in two ways, as the gradient of its energy and by a quicker direct prediction, which needn't agree with it. The glass alone was quenched with the gradient. The stacks, and the glasses in the method's own check against measurements, were quenched with the direct forces. On average, the middles of the stacks' films are 90% as dense as the glass. The optical permittivity is from r²SCAN in VASP.", "check_against_measurements": {"summary": "Barriers for holes were compared with 18 photoemission values from three groups, mostly of simple oxides on GaN. A change of insulator within one group's values was 0.63 eV off, against 1.03 eV for predicting no change, but among the metal oxides alone it was hardly better than predicting no change. Barriers for electrons failed the same check (1.6 eV off, no better than no change), and oxynitrides, the interface's own dipole and the other properties are unchecked.", "properties": {"barrier for holes": {"bar": "missed, with an error in a change of 0.63 eV, where 0.5 was allowed and predicting no change gives 1.03", "least_change_taken_as_resolved": "0.65 eV"}}, "failed": {"barrier for electrons": "an error in a change of 1.63 eV, against a bar of 0.50 and 1.60 for predicting no change"}}, "known_limit": "Against 12 measured cases on GaN and SiC, ten of this method's conduction edges were within about 0.8 eV, as often high as low. MgO's was about 3 eV too low, and that of an oxide of Al and Ti 1.5 eV too high. So a change in the barrier for electrons between insulators was no better than predicting none.", "caveats": ["By our own rule, a cell is partly crystallised if its cations' strongest Bragg peak is over half a perfect crystal's. Glassy ones have 0.15 to 0.4 of it, and some lie between.", "The hybrid's gaps of these glasses can miss those of real films by about 2 eV either way. Silica's is 9.9 eV against a measured 8.9 (Afanas'ev and Stesmans, 2000), and MgO's barriers on GaN are 2.3 eV for holes and 0.1 for electrons, against a measured 1.2 and 2.8 (Supardan and colleagues, 2019)."], "percent_of_stacks_with_a_gap": 100.0, "channel_gap_ev": 3.137, "values": {"electron_barrier_ev": 1.23, "hole_barrier_ev": 2.318, "insulator_gap_ev": 6.686, "density_g_cm3": 3.206, "optical_permittivity": 3.405}, "standard_errors_of_sampling": {"electron_barrier_ev": 0.118, "hole_barrier_ev": 0.148, "insulator_gap_ev": 0.081, "density_g_cm3": 0.063, "optical_permittivity": 0.069}, "tests_of_the_structures": {"stacks": {"calculated": 10, "passed": 10}, "cells_of_the_glass": {"calculated": 6, "passed": 6}}, "definitions": "The barrier for holes is the channel's valence edge less the insulator's, and that for electrons is the insulator's conduction edge less the channel's. By our own rule, the glass's valence edge passes over one filled level for every 20 anions, which in oxides usually puts it 0.2 to 0.7 eV under the highest, and with nitrogen can put it further. Its conduction edge passes over up to as many empty levels that are spread over fewer than ten atoms.", "run_times": ["r²SCAN and HSE06 on the channel's crystal in our DFT code (8 atoms): 8 s on 16 vCPUs (Intel Xeon).", "melt and quench of the insulator on the channel with PET-MAD, 10 runs (286 atoms): 1,022 to 4,413 s each on 16 vCPUs (AMD EPYC, Intel Xeon).", "r²SCAN relaxation of the stack in our DFT code, 10 runs (382 atoms): 162 to 397 s each on 16 vCPUs (AMD EPYC, Intel Xeon).", "melt, quench and vibrations of the glass with PET-MAD, on its energy's gradient, 6 runs (106 atoms): 4,862 to 5,026 s each on 4 vCPUs (AMD EPYC).", "r²SCAN relaxation of the glass in our DFT code, 6 runs (106 atoms): 108 to 220 s each on 16 vCPUs (AMD EPYC, Intel Xeon).", "levels of the glass in our DFT code, once with HSE06 and twice with dielectric-dependent PBE0, 6 runs (106 atoms): 182 to 493 s each on 16 vCPUs (AMD EPYC, Intel Xeon)."]}